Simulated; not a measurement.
{"title": "On bare rutile SnO₂(110), GeCl₄ converts the oxide: one Sn atom leaves with Cl ligands, and the rest of the reagent stays", "sort": "conversion", "process": "A model of a step in thermal atomic layer etching. Materials and reagents are varied systematically, so this pair needn't be a known or workable etch.", "surface": "bare rutile SnO₂(110). The reacting atom is one of the top Sn atoms, chosen for its low coordination. It starts with 5 O as neighbours.", "notation": "Each energy is that of its equation's right side less the left, so it's negative where energy is released. What isn't in square brackets is a gas.", "series": [{"series": "On oxides, GeCl₄ converts the oxide: a metal atom leaves with Cl ligands, and the rest of the reagent stays", "what_changes": "the surface", "here": "bare rutile SnO₂(110)"}, {"series": "On bare rutile SnO₂(110), a reagent converts the oxide: one Sn atom leaves with Cl ligands, and the rest of the reagent stays", "what_changes": "the reagent", "here": "GeCl₄"}, {"series": "On bare rutile SnO₂(110), MCl₄ converts the oxide: one Sn atom leaves with Cl ligands, and the rest of the reagent stays", "what_changes": "the central atom M", "here": "Ge"}], "method": {"slab": "The slab was cut from the bulk crystal, with 4 trilayers, of which the lowest 2 are held. Its back is bare and relaxed. For this record DFT relaxed all but the 72 held atoms of the slab's 144 (Sn₄₈O₉₆), in a periodic cell of 11.71 by 11.71 Å at 70° (1.29 nm²) that is 32.5 Å high.", "dft": "Plane-wave PAW DFT in our DFT code, with a cutoff of 570 eV (around which the plane waves fade out), the Γ point alone, Gaussian smearing of 0.02 eV and a dipole correction. Each gas is one molecule in a box, at the same cutoff. Structures were converged on r²SCAN+rVV10's own forces, to 0.03 eV/Å unless a doubt says otherwise, by our optimiser, in which a learned potential only chooses the next point. Each energy is then a single point with a search for lower electronic states, magnetic ones included. The values in HSE06-D3(BJ), rev-vdW-DF2, RPBE and ωB97M-V are such single points on r²SCAN+rVV10's structures, and not those methods' own minima or saddles. RPBE has no dispersion term, so can put a state that dispersion binds, as it does a large adsorbed molecule, far too high.", "search": "Each changed surface was searched with the potential PET-MAD-S 1.6, learned from r²SCAN without spin, with D3(BJ) added, in 432 relaxations from random starts, short hot dynamics, ligands placed anew and hops of anions. Only forms in which every ligand is whole and bonded to some metal atom or the new centre, and no other metal atom has moved by over 1.6 Å, were counted. Those counts include a deeper search, from new starts and with more moves of anions, for the surface with 1 Ge in place of its Sn atom. Molecules' shapes and spins were searched with the learned potential OrbMol-v2. DFT relaxed the lowest one or few of each, and its own lowest is given. A lower form may exist."}, "known_errors": ["This sort of step hasn't been checked against measurements on surfaces.", "A search with twice the effort and another seed led DFT to a form of one of the changed surfaces over 0.1 eV lower in 11 of 46 repeated cases (by up to 1.33 eV). Those repeats were made without any deeper search. On halides, slabs with 1.5 to 2.1 times the atoms changed 12 cases' energies by 0.076 eV on average (2.1% of their mean size), and by at most 0.22. VASP, on the same structures and where it found the same total moments, changed 26 cases' energies by 0.035 eV on average (1.3% of their mean size), and by at most 0.18. A finer k-mesh changed 24 cases' energies by 0.007 eV on average (0.2% of their mean size), and by at most 0.08.", "With two or more ligands on the atom, one search alone can miss a far lower form. ", "Molecules and crystals passed our check of the changes between like cases, against measured or tabulated enthalpies, which include the vibrations that these energies lack. r²SCAN+rVV10's mean errors, with their shares of the enthalpies' mean size, were 0.17 eV (5%) for 19 sublimations of halides, 0.10 eV (9%) for 13 gaseous dimers and adducts, 0.31 eV (33%) for 9 gas reactions that each exchange two to four F for Cl (half of it from InF₃ alone) and 0.33 eV (35%) for 4 reactions that form gaseous acetylacetonates. In the first two groups its values mostly lie above the enthalpies. On r²SCAN+rVV10's structures the four shares were 4, 8, 50 and 52% in HSE06-D3(BJ); 11, 10, 39 and 46% in rev-vdW-DF2; 43, 42, 41 and 53% in RPBE; 4, 5, 35 and 24% in ωB97M-V.", "Energies are electronic ones, extrapolated to no smearing, with no zero-point, thermal or entropy terms and no spin–orbit coupling. They hold for this slab and coverage, and the slab's size wasn't varied for this case.", "These are differences between minima. No barrier was calculated, nor any decomposition of the ligands, and each gas is the one written molecule, though some would condense or form larger ones.", "A conversion counts from the free reagent and the bare surface, so it includes the binding of all that stays. The merely adsorbed reagent may lie far lower, so a negative value doesn't show that the oxide is etched."], "doubts": ["Binding on this face changes with the number of layers. On the bare slab, split water is bound about 0.1 eV (6%) more weakly than with five or six."], "values": [{"quantity": "energy of the conversion", "definition": "[the starting surface] + GeCl₄ → [the surface with 1 Ge in place of its Sn atom] + SnCl₄", "eV": {"r²SCAN+rVV10": 0.32, "HSE06-D3(BJ)": 0.4, "rev-vdW-DF2": 0.05, "RPBE": -0.16, "ωB97M-V": 0.35}, "agreement": "The 4 methods with dispersion agree on the sign, and span 0.35 eV, or 109% of r²SCAN+rVV10's value. RPBE, without dispersion, has the opposite sign to r²SCAN+rVV10."}], "states": {"about": "All of these are r²SCAN+rVV10's, unless a key names another method. An atom's number is its place in the cell, and a bonded neighbour is any atom within about 1.3 times the sum of the covalent radii. A slab's gap and edges are those of the whole thin slab at its k-points, surface states and underside included, so they aren't the material's own. Where a molecule has no bound empty level, its LUMO is a state of its box. The dipole is the whole cell's, and is positive where its positive end is on top. Numbers differ from state to state. Positions are those of the reacting atom, its ligands and their bonded neighbours, or of the atoms around a vacancy, with the vacuum along +z.", "each": [{"state": "the starting surface", "formula": "Sn₄₈O₉₆", "bonded_neighbours_Å": {"Sn116": "O104 1.98, O127 2.05, O128 2.05, O134 2.05, O133 2.05"}, "bonds_that_tie_it_to_the_surface_Å": {"Sn116": [1.98, 2.05, 2.05, 2.05, 2.05]}, "bader_charges_e": {"Sn116": 2.53}, "gap_eV": {"r²SCAN+rVV10": 1.44, "HSE06-D3(BJ)": 2.43}, "band_edges_from_the_vacuum_eV": {"r²SCAN+rVV10": {"highest_filled": -7.84, "lowest_empty": -6.4}, "HSE06-D3(BJ)": {"highest_filled": -8.65, "lowest_empty": -6.22}}, "dipole_e_Å": -0.02, "positions_Å": "O104 12.41 4.58 15.33; Sn116 12.40 4.58 17.31; O127 10.38 4.69 17.60; O128 13.00 6.52 17.60; O133 11.81 2.64 17.60; O134 14.43 4.48 17.60"}, {"state": "GeCl₄", "formula": "GeCl₄", "bonded_neighbours_Å": {"Ge1": "Cl5 2.11, Cl3 2.11, Cl4 2.11, Cl2 2.11"}, "bader_charges_e": {"Ge1": 1.98, "Cl5": -0.49}}, {"state": "the surface with 1 Ge in place of its Sn atom", "formula": "Sn₄₇GeO₉₆", "bonded_neighbours_Å": {"Ge144": "O104 1.79, O127 1.91, O126 1.91, O132 1.91, O133 1.91"}, "bonds_that_tie_it_to_the_surface_Å": {"Ge144": [1.79, 1.91, 1.91, 1.91, 1.91]}, "bader_charges_e": {"Ge144": 2.48}, "gap_eV": {"r²SCAN+rVV10": 1.32, "HSE06-D3(BJ)": 2.31}, "band_edges_from_the_vacuum_eV": {"r²SCAN+rVV10": {"highest_filled": -7.8, "lowest_empty": -6.49}, "HSE06-D3(BJ)": {"highest_filled": -8.63, "lowest_empty": -6.31}}, "dipole_e_Å": -0.07, "positions_Å": "O104 12.40 4.58 15.38; O126 10.54 4.75 17.51; O127 12.89 6.39 17.51; O132 11.92 2.77 17.51; O133 14.27 4.42 17.51; Ge144 12.40 4.58 17.17"}, {"state": "SnCl₄", "formula": "SnCl₄", "bonded_neighbours_Å": {"Sn1": "Cl5 2.30, Cl4 2.30, Cl2 2.30, Cl3 2.30"}, "bader_charges_e": {"Sn1": 2.08, "Cl2": -0.52, "Cl3": -0.52, "Cl4": -0.52, "Cl5": -0.52}, "homo_lumo_gap_eV": {"r²SCAN+rVV10": 4.75, "HSE06-D3(BJ)": 5.72}, "positions_Å": "Sn1 7.69 7.36 7.66; Cl2 6.17 6.39 6.24; Cl3 7.32 9.62 7.75; Cl4 7.46 6.47 9.76; Cl5 9.82 6.96 6.89"}]}, "run_times": ["r²SCAN+rVV10 relaxation in our DFT code, with the learned potential PET-MAD choosing the steps, 2 runs (144 atoms): 77 to 94 s each on 16 vCPUs (AMD EPYC).", "r²SCAN+rVV10 single point in our DFT code, with a search for lower electronic states, 2 runs (144 atoms): 75 to 119 s each on 16 vCPUs (AMD EPYC, Intel Xeon).", "search for low forms with the learned potential PET-MAD and D3(BJ), 4 runs (144 to 147 atoms): 1,728 to 3,445 s each on 16 vCPUs (AMD EPYC, Intel Xeon).", "search for low forms with the learned potential PET-MAD and D3(BJ) (144 atoms): 1,638 s on 32 vCPUs (Intel Xeon).", "rev-vdW-DF2 single point in our DFT code, with a search for lower electronic states, 2 runs (144 atoms): 55 to 66 s each on 16 vCPUs (AMD EPYC).", "RPBE single point in our DFT code, with a search for lower electronic states, 2 runs (144 atoms): 53 to 107 s each on 16 vCPUs (AMD EPYC, Intel Xeon).", "HSE06-D3(BJ) single point in our DFT code, with a search for lower electronic states (144 atoms): 14 s on one H200.", "ωB97M-V single point in our DFT code, with a search for lower electronic states (144 atoms): 31 s on one H200.", "search for a molecule's low forms with the learned potential OrbMol-v2, 2 runs (5 atoms): 9 to 13 s each on 8 vCPUs (AMD EPYC).", "r²SCAN+rVV10 relaxation of a molecule in our DFT code, with the learned potential OrbMol-v2 choosing the steps, 2 runs (5 atoms): 15 to 20 s each on 16 vCPUs (AMD EPYC).", "r²SCAN+rVV10 single point of a molecule in our DFT code, with a search for lower electronic states, 2 runs (5 atoms): 30 to 31 s each on 8 vCPUs (AMD EPYC).", "rev-vdW-DF2 single point of a molecule in our DFT code, with a search for lower electronic states, 2 runs (5 atoms): 20 to 21 s each on 8 vCPUs (AMD EPYC).", "RPBE single point of a molecule in our DFT code, with a search for lower electronic states, 2 runs (5 atoms): 11 to 12 s each on 8 vCPUs (AMD EPYC).", "HSE06-D3(BJ) single point of a molecule in our DFT code, with a search for lower electronic states, 2 runs (5 atoms): 8 to 11 s each on one H200.", "ωB97M-V single point of a molecule in our DFT code, with a search for lower electronic states, 2 runs (5 atoms): 11 to 21 s each on one H200.", "HSE06-D3(BJ) single point in our DFT code, with a search for lower electronic states (144 atoms): 16 s on one H100.", "ωB97M-V single point in our DFT code, with a search for lower electronic states (144 atoms): 36 s on one H100."]}